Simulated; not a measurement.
{"formula": "Zr5S8", "space_group": "R-3m", "property": "shifts of the vibrations at Γ with pressure", "method": {"name": "harmonic modes at Γ, from force constants by perturbation theory in r²SCAN, in cells with 2% less and more volume, with the shape and atoms relaxed", "program": "The DFT code, with our own scripts for the modes and their slopes", "known_error": "In our only test on a metal, Sb, the slope was nearly twice the measured one, while in 14 insulators without moments, half of 62 measured slopes, all under 10 cm⁻¹ per GPa, were met within 0.4."}, "notes": ["A Grüneisen parameter is −d ln ν/d ln V, and a slope is that times the frequency over the bulk modulus, both at zero pressure and 0 K.", "In our tests, two codes' Grüneisen parameters differed by up to 0.15 for lines above 170 cm⁻¹, and mostly by up to 0.4 for those from 90 to 150, and none under 90 was compared. For a line near 90 cm⁻¹ that pressure softens fast, they were −5.9 and −4.4.", "In our tests on 20 non-magnetic metals in r²SCAN, 1.5 times the k-points along each axis changed the highest line's Grüneisen parameter by 3% or less in 18, and by 10 and 14% in the other two.", "The k-points can move a metal's low modes far: in our tests a denser mesh raised one by half in one metal, and made a large imaginary one real in another.", "Wavevectors q are in the reciprocal axes of the conventional cell."], "caution": "Some of these results are doubtful; see the notes after them.", "structure": {"cell": {"a": 7.28, "c": 17.972}, "sites": [["Zr", "3a", 0, 0, 0], ["Zr", "3b", 0, 0, 0.5], ["Zr", "9d", 0.5, 0, 0.5], ["S", "6c", 0, 0, 0.2473], ["S", "18h", 0.1649, 0.8351, 0.5854]], "relaxed_in": "r²SCAN", "starting_structure": "a guess, made by putting other elements into another crystal's structure, and relaxing or resizing it with learned potentials"}, "values": {"highest_mode_slope_cm-1_per_GPa": 8.5, "highest_mode_gruneisen_parameter": 1.66, "least_gruneisen_parameter_of_modes_from_50_cm-1": 0.4, "modes": [{"frequency_cm-1": 79, "symmetry": "A2u", "allowed_in": "infrared", "gruneisen_parameter": 5.9, "slope_cm-1_per_GPa": 6.3, "kinetic_energy_and_motion": "Zr 87%"}, {"frequency_cm-1": 86, "symmetry": "Eu", "allowed_in": "infrared", "gruneisen_parameter": 2.0, "slope_cm-1_per_GPa": 2.3, "kinetic_energy_and_motion": "Zr 79%, S 21%"}, {"frequency_cm-1": 103, "symmetry": "A1u", "allowed_in": "neither Raman nor infrared", "gruneisen_parameter": 1.0, "slope_cm-1_per_GPa": 1.3, "kinetic_energy_and_motion": "Zr 78%, S 22%"}, {"frequency_cm-1": 103, "symmetry": "Eu", "allowed_in": "infrared", "gruneisen_parameter": 1.7, "slope_cm-1_per_GPa": 2.4, "kinetic_energy_and_motion": "Zr 87%"}, {"frequency_cm-1": 125, "symmetry": "Eu", "allowed_in": "infrared", "gruneisen_parameter": 1.7, "slope_cm-1_per_GPa": 2.9, "kinetic_energy_and_motion": "Zr 79%, S 21%"}, {"frequency_cm-1": 143, "symmetry": "A2u", "allowed_in": "infrared", "gruneisen_parameter": 1.8, "slope_cm-1_per_GPa": 3.5, "kinetic_energy_and_motion": "Zr 92%"}, {"frequency_cm-1": 145, "symmetry": "Eu", "allowed_in": "infrared", "gruneisen_parameter": 1.9, "slope_cm-1_per_GPa": 3.8, "kinetic_energy_and_motion": "Zr 97%"}, {"frequency_cm-1": 169, "symmetry": "A2u", "allowed_in": "infrared", "gruneisen_parameter": 0.5, "slope_cm-1_per_GPa": 1.1, "kinetic_energy_and_motion": "Zr 74%, S 26%"}, {"frequency_cm-1": 233, "symmetry": "Eu", "allowed_in": "infrared", "gruneisen_parameter": 0.71, "slope_cm-1_per_GPa": 2.2, "kinetic_energy_and_motion": "S 73%, Zr 27%; stretches Zr–S"}, {"frequency_cm-1": 239, "symmetry": "A2g", "allowed_in": "neither Raman nor infrared", "gruneisen_parameter": 0.43, "slope_cm-1_per_GPa": 1.4, "kinetic_energy_and_motion": "S 100%"}, {"frequency_cm-1": 241, "symmetry": "Eg", "allowed_in": "Raman", "gruneisen_parameter": 0.4, "slope_cm-1_per_GPa": 1.3, "kinetic_energy_and_motion": "S 100%"}, {"frequency_cm-1": 251, "symmetry": "A1u", "allowed_in": "neither Raman nor infrared", "gruneisen_parameter": 0.84, "slope_cm-1_per_GPa": 2.9, "kinetic_energy_and_motion": "S 78%, Zr 22%; stretches Zr–S"}, {"frequency_cm-1": 253, "symmetry": "Eg", "allowed_in": "Raman", "gruneisen_parameter": 0.57, "slope_cm-1_per_GPa": 1.9, "kinetic_energy_and_motion": "S 100%"}, {"frequency_cm-1": 269, "symmetry": "Eu", "allowed_in": "infrared", "gruneisen_parameter": 0.78, "slope_cm-1_per_GPa": 2.8, "kinetic_energy_and_motion": "S 80%, Zr 20%; stretches Zr–S"}, {"frequency_cm-1": 271, "symmetry": "A1g", "allowed_in": "Raman", "gruneisen_parameter": 0.66, "slope_cm-1_per_GPa": 2.4, "kinetic_energy_and_motion": "S 100%"}, {"frequency_cm-1": 293, "symmetry": "Eu", "allowed_in": "infrared", "gruneisen_parameter": 0.85, "slope_cm-1_per_GPa": 3.4, "kinetic_energy_and_motion": "S 70%, Zr 30%; stretches Zr–S"}, {"frequency_cm-1": 299, "symmetry": "A2u", "allowed_in": "infrared", "gruneisen_parameter": 0.91, "slope_cm-1_per_GPa": 3.6, "kinetic_energy_and_motion": "S 75%, Zr 25%; stretches Zr–S"}, {"frequency_cm-1": 302, "symmetry": "Eg", "allowed_in": "Raman", "gruneisen_parameter": 0.53, "slope_cm-1_per_GPa": 2.2, "kinetic_energy_and_motion": "S 100%"}, {"frequency_cm-1": 316, "symmetry": "A1g", "allowed_in": "Raman", "gruneisen_parameter": 0.67, "slope_cm-1_per_GPa": 2.9, "kinetic_energy_and_motion": "S 100%"}, {"frequency_cm-1": 325, "symmetry": "Eg", "allowed_in": "Raman", "gruneisen_parameter": 1.97, "slope_cm-1_per_GPa": 8.6, "kinetic_energy_and_motion": "S 100%; stretches Zr–S"}, {"frequency_cm-1": 338, "symmetry": "Eu", "allowed_in": "infrared", "gruneisen_parameter": 2.12, "slope_cm-1_per_GPa": 9.7, "kinetic_energy_and_motion": "S 84%, Zr 16%; stretches Zr–S"}, {"frequency_cm-1": 339, "symmetry": "A2u", "allowed_in": "infrared", "gruneisen_parameter": 0.78, "slope_cm-1_per_GPa": 3.6, "kinetic_energy_and_motion": "S 67%, Zr 33%; stretches Zr–S"}, {"frequency_cm-1": 346, "symmetry": "A2u", "allowed_in": "infrared", "gruneisen_parameter": 1.65, "slope_cm-1_per_GPa": 7.7, "kinetic_energy_and_motion": "S 75%, Zr 25%; stretches Zr–S"}, {"frequency_cm-1": 377, "symmetry": "A1g", "allowed_in": "Raman", "gruneisen_parameter": 1.66, "slope_cm-1_per_GPa": 8.5, "kinetic_energy_and_motion": "S 100%; stretches Zr–S"}], "bulk_modulus_GPa": 74, "percent_change_of_axes_for_1_percent_of_volume": {"a": 0.27, "c": 0.46}}, "ground_state": {"method": "r²SCAN", "program": "dft", "energy_above_hull_meV_per_atom": 0, "magnetic_order": "none"}, "notes_on_the_results": {"notes": ["If it's really a metal, free electrons largely hide the infrared lines.", "Its harmonic spectrum, by frozen waves, has a mode of 73i cm⁻¹ at q = (0, 1/2, 1), so the crystal may distort at 0 K, and all of this is for the undistorted structure.", "The remaining notes are on the crystal's structure and ground state.", "Learned potentials relaxed some other structures of this formula and put them higher, and DFT didn't calculate them, so one may still be lower."]}, "run_times": {"this_property": ["r²SCAN relaxation in a fixed cell, 5 runs (13 atoms, 7×7×7 k-mesh): from 10 s (1 step) to 24 s (3 steps) on 16 vCPUs, summing to 72 s.", "r²SCAN DFPT Γ-point phonons with their ground state, 3 runs (13 atoms, 7×7×7 k-mesh): 12 to 24 min each on 16 vCPUs, summing to 51 min.", "Together these used 14 vCPU-hours."]}}